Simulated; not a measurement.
{"formula": "LuAlCO", "space_group": "P6_3mc", "property": "relaxed structure and formation energy", "method": {"name": "r²SCAN", "program": "dft", "known_error": "On compounds other than oxides and halides in our tests, it missed measured formation enthalpies by 0.06 eV per atom and volumes by 1.6% on average. Its competing phases and elements may have used any of our builds. Put on one zero, their energies agreed within 0.13 meV per atom in nine of ten, but about one magnetic run in fifty ended in another state."}, "notes": ["A learned potential took the relaxation's first steps, and DFT finished it. No distortion of lower symmetry was looked for, except any that an order of spins or orbitals brings, so the crystal may be unstable against one.", "The hull is built from a list of measured and predicted phases of these elements, in the same method. Most of those were relaxed by a learned potential and then loosely by DFT, which in a few left the potential's cell as it was.", "Our list of phases has no other structure of this formula, so none was compared.", "The gap in r²SCAN is typically 20 to 30% too narrow, by our tests."], "values": {"formation_energy_eV_per_atom": -1.884, "energy_above_hull_meV_per_atom": 0, "cohesive_energy_eV_per_atom": 6.48, "band_gap_eV": 1.71, "gap_is_direct": false, "least_direct_gap_eV": 2.69, "density_g_per_cm3": 7.52, "volume_Å3_per_atom": 12.7, "magnetic_order": "none", "dimensions_of_bonding": 3, "is_polar": true, "nearest_neighbours_Å": {"Al–O": 1.8, "Al–C": 2.09, "Lu–O": 2.24}, "neighbours": {"Lu": "3 O at 2.24 Å, 3 C at 2.45 Å and 3 Al at 2.98 Å [LuO₃C₃ octahedron, angles 87 to 97°]", "Al": "1 O at 1.80 Å, 3 C at 2.09 Å and 3 Lu at 2.98 Å [AlOC₃ tetrahedron]", "C": "3 Al at 2.09 Å and 3 Lu at 2.45 Å", "O": "1 Al at 1.80 Å and 3 Lu at 2.24 Å"}, "shortest_distances_of_other_pairs_Å": {"Lu–Lu": 3.36, "Al–Al": 3.36}, "lowest_mixture_of_other_formulas": [{"formula": "LuAl3C3", "space_group": "P6_3/mmc", "share_of_atoms": 0.583, "formation_energy_eV_per_atom": -0.472, "structure_is_from": "the Materials Project"}, {"formula": "Lu2O3", "space_group": "Ia-3", "share_of_atoms": 0.417, "formation_energy_eV_per_atom": -3.86, "structure_is_from": "the Materials Project"}], "energy_above_that_mixture_meV_per_atom": 0}, "structure": {"cell": {"a": 3.362, "c": 10.378}, "sites": [["Lu", "2b", "1/3", "2/3", 0], ["Al", "2a", 0, 0, 0.218], ["C", "2b", "1/3", "2/3", 0.6444], ["O", "2a", 0, 0, 0.3914]], "relaxed_in": "r²SCAN", "before_relaxation": {"source": "a calculated one, made by putting other elements into a structure from the Materials Project or the Crystallography Open Database and relaxing it with the learned potential PET-OMat", "space_group": "P6_3mc", "cell": {"a": 3.375, "c": 10.386}, "sites": [["Lu", "2b", "1/3", "2/3", 0], ["Al", "2a", 0, 0, 0.2182], ["C", "2b", "1/3", "2/3", 0.6445], ["O", "2a", 0, 0, 0.3935]]}}, "notes_on_the_results": {"notes": ["Through its 3 C and 3 O, Lu shares edges with 6 Lu and 3 Al, and corners with 6 Al. Through its 3 C and 1 O, Al shares edges with 3 Lu, and corners with 6 Lu and 6 Al (Al–C–Al 107°).", "The formation energy is relative to hcp Lu (ferromagnetic in r²SCAN, unlike the real metal; the moments lower that metal by about 25 meV per Lu atom), fcc Al, graphite and O₂ molecules.", "The relaxed crystal is itself among the listed phases, one from our own calculations.", "No moments survive from a start with parallel spins.", "The band gap is indirect, from Γ to M. The least direct gap lies at M."]}, "run_times": {"relaxation_and_ground_state": ["r²SCAN single point, 2 runs (8 atoms): 6 s (147 k-points, spin-polarised) and 8 s (484 k-points) on 4 vCPUs (AMD EPYC).", "r²SCAN relaxation (8 atoms, 147 k-points, 7 steps): 10 s on 4 vCPUs (AMD EPYC).", "r²SCAN single point with band energies, 2 runs (8 atoms, 147 k-points): 5 s (bands at 8 k-points) and 8 s (bands at 58 k-points) on 4 vCPUs (AMD EPYC).", "Together these used 2.5 vCPU-minutes."]}}